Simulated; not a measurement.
{"reaction": "ZnEtCl → ZnEt + Cl", "what": "Loss of Cl from chloro(ethyl)zinc as a radical, in the gas", "ligands": {"Et": "ethyl"}, "about": "Each species is calculated as one uncharged molecule in vacuum, in its lowest form found, whatever its form in a real solid, liquid or vapour. Molecules are chosen to fill series, and some have never been made.", "series": ["Loss of X from ZnEtX as a radical, in the gas", "Loss of Cl from ZnClZ as a radical, in the gas"], "method": {"program": "The DFT code, in Gaussian basis sets, with all electrons and scalar relativity (X2C).", "structures": "Shapes, conformers and spins were searched with the learned potential OrbMol-v2. The lowest few of each spin were then relaxed in PBE0-D3(BJ), which also gave the harmonic vibrations. That used x2c-TZVPPall on C and H, and the energies' basis on other atoms.", "energies": "Single points on those structures, each with a search for lower electronic states, in x2c-TZVPPall (quadruple zeta from K on) with added diffuse functions, and with no counterpoise correction. Open shells are unrestricted, and so is a singlet where that lowers it. Each species has the spin that is lowest in ωB97M-V, which is the main method. ωB97M(2) is a double hybrid.", "CCSD(T)": "On restricted Hartree–Fock orbitals, in x2c-TZVPPall, plus MP2's change on going to x2c-QZVPPall with added diffuse functions. Hf to Hg instead have cc-pwCVTZ-PP and cc-pwCVQZ-PP, with core potentials. The valence is correlated, with any shells just under it, and the rest is frozen. It isn't extrapolated to a complete basis.", "thermal_terms": "An ideal gas at 1 bar, of rigid rotors with PBE0-D3(BJ)'s unscaled harmonic vibrations. The entropy of modes under about 100 cm⁻¹ is damped by Grimme's formula. Only one conformer counts, so entropies and free energies of floppy molecules are rough. All the methods share these terms, and the spin–orbit shift.", "charges_and_bond_orders": "Intrinsic charges and spin populations come from the DFT code's own form of intrinsic atomic orbitals, and bond orders are Wiberg–Mayer indices in similar orbitals.", "spin_orbit_coupling": "Only degenerate radicals' first-order lowering is counted, from their PBE0 orbitals, or for a free atom from the DFT code's built-in PBE atom."}, "check_against_measurements": "On 36 measured main-group bond enthalpies (nearly all to H, halogens or alkyls, and none of them to Ga or In), ωB97M-V is off by a mean of 10 kJ/mol (3.1%), and passes the marks that were set beforehand. Its changes between like molecules are 18% off, and 40 of the 40 clear ones have the right sign. The other methods' mean errors are PBE0-D3(BJ) 4.7% on 39, r²SCAN-D4 5.4% on 39, ωB97M(2) 3.3%, CCSD(T) 3.3% on 38. Cases that the two ωB97M functionals were probably fitted to don't count for those.", "check_of_the_search": "Of 139 random reactions that were searched again, with 2.5 times the effort and other random starts, 0 of 263 species and 2 of 32 saddles came out over 4 kJ/mol lower. The largest fall in a barrier was 41 kJ/mol (13%). The reaction enthalpies moved by a mean of 0.1 kJ/mol (0.04%). That leaves out 1 whose repeat hadn't ended.", "products_less_reactants": {"enthalpy_at_298_K_kJ_per_mol": {"ωB97M-V": 454.4, "PBE0-D3(BJ)": 445.4, "r²SCAN-D4": 449.5, "ωB97M(2)": 454.0, "CCSD(T)": 456.5}, "agreement": "The 5 values agree on its sign. They span 11 kJ/mol, or 2% of ωB97M-V's.", "its_parts_kJ_per_mol": {"ωB97M-V electronic energy": 462.7, "spin–orbit shift": -3.7, "PBE0-D3(BJ) zero-point energy": -7.1, "heating to 298 K": 2.4}, "PBE0-D3(BJ)_entropy_at_298_K_J_per_mol_K": 134, "ωB97M-V_Gibbs_energy_at_1_bar_kJ_per_mol": {"298 K": 414, "500 K": 386, "700 K": 358}, "D3(BJ)_dispersion's_part_of_PBE0's_value_kJ_per_mol": 3.3}, "the_broken_bond_in_PBE0-D3(BJ)": {"ligand": "Cl", "distances_Å": {"Zn–Cl": 2.094}, "bond_order": 0.41, "relaxed_force_constant_N_per_m": 240, "ligand's_intrinsic_charge_e": -0.73, "ligand's_Bader_charge_e": -0.61, "electronic_energy_to_part_the_unrelaxed_fragments_kJ_per_mol": 459, "their_relaxation_afterwards_kJ_per_mol": {"the rest": -6, "the ligand": 0}}, "ceilings_on_the_rate": {"method": "A rough ceiling, as no path was searched: the equilibrium constant, times the rate at which the two products would rejoin if every collision of hard spheres 5 Å across did so, and at most kT/h. A barrier to rejoining, a change of spin or the need to line up makes the real rate lower, perhaps by powers of ten. It's the forward rate alone, in the high-pressure limit, so a small molecule at a reactor's pressure can be far slower, and a surface far faster. The rates aren't checked against measurements, and an error of 10 kJ/mol changes one 8-fold at 300 °C. The methods share their entropies, whose error can be tenfold too, and isn't in the spread.", "200 °C": {"log10_of_the_rate_per_s": {"ωB97M-V": -33.2, "PBE0-D3(BJ)": -32.2, "r²SCAN-D4": -32.6, "ωB97M(2)": -33.1, "CCSD(T)": -33.4}, "spread_across_methods_in_powers_of_ten": 1.2, "in_ωB97M-V": {"set_by": "the products' parting", "ΔH_kJ_per_mol": 455, "log10_of_the_prefactor_of_exp(−ΔH/RT)_per_s": 17.0}}, "300 °C": {"log10_of_the_rate_per_s": {"ωB97M-V": -24.4, "PBE0-D3(BJ)": -23.6, "r²SCAN-D4": -24.0, "ωB97M(2)": -24.4, "CCSD(T)": -24.6}, "spread_across_methods_in_powers_of_ten": 1.0, "in_ωB97M-V": {"set_by": "the products' parting", "ΔH_kJ_per_mol": 455, "log10_of_the_prefactor_of_exp(−ΔH/RT)_per_s": 17.0}}, "400 °C": {"log10_of_the_rate_per_s": {"ωB97M-V": -18.3, "PBE0-D3(BJ)": -17.6, "r²SCAN-D4": -17.9, "ωB97M(2)": -18.2, "CCSD(T)": -18.4}, "spread_across_methods_in_powers_of_ten": 0.9, "in_ωB97M-V": {"set_by": "the products' parting", "ΔH_kJ_per_mol": 455, "log10_of_the_prefactor_of_exp(−ΔH/RT)_per_s": 17.0}}}, "species": [{"species": "ZnEtCl", "name": "chloro(ethyl)zinc", "formula": "C2H5ClZn", "spin": "singlet", "starts_relaxed": {"by the learned potential": 24, "by DFT, until clearly higher": 1}, "in_PBE0-D3(BJ)": {"bonds_to_the_centre": [{"ligand": "Et", "count": 1, "distances_Å": {"Zn–C": 1.925}, "bond_order": 0.65, "relaxed_force_constant_N_per_m": 227, "ligand's_intrinsic_charge_e": -0.48}, {"ligand": "Cl", "count": 1, "distances_Å": {"Zn–Cl": 2.094}, "bond_order": 0.41, "relaxed_force_constant_N_per_m": 240, "ligand's_intrinsic_charge_e": -0.73}], "angles_degrees": {"C–Zn–Cl": [180]}, "centre's_charge_e": {"intrinsic": 1.21, "Bader": 0.91}, "dipole_moment_D": 2.74, "highest_filled_level_eV": -7.98, "orbital_gap_eV": 7.28, "zero_point_energy_kJ_per_mol": 173.3, "entropy_at_298_K_J_per_mol_K": 331, "strongest_harmonic_infrared_bands_[cm⁻¹,km/mol]": [[397, 35], [572, 31], [3037, 42], [3100, 24], [3120, 30]], "atoms_Å": "Zn 0.000 0.000 0.000; C 1.777 0.537 -2.248; C 1.661 0.642 -0.729; H 1.003 1.114 -2.758; H 2.742 0.914 -2.597; H 1.690 -0.495 -2.594; H 1.779 1.679 -0.406; H 2.465 0.080 -0.243; Cl -1.806 -0.707 0.790"}}, {"species": "ZnEt", "name": "ethylzinc", "formula": "C2H5Zn", "spin": "doublet", "⟨S²⟩_in_ωB97M-V": 0.758, "starts_relaxed": {"by the learned potential": 16, "by DFT, until clearly higher": 3}, "in_PBE0-D3(BJ)": {"bonds_to_the_centre": [{"ligand": "Et", "count": 1, "distances_Å": {"Zn–C": 2.043}, "bond_order": 0.61, "relaxed_force_constant_N_per_m": 106, "ligand's_intrinsic_charge_e": -0.51}], "centre's_charge_e": {"intrinsic": 0.51, "Bader": 0.28}, "centre's_intrinsic_spin_population": 0.51, "dipole_moment_D": 0.6, "highest_filled_level_eV": -4.97, "orbital_gap_eV": 2.91, "zero_point_energy_kJ_per_mol": 166.1, "entropy_at_298_K_J_per_mol_K": 299, "strongest_harmonic_infrared_bands_[cm⁻¹,km/mol]": [[1121, 61], [3022, 44], [3054, 15], [3084, 23], [3122, 36]], "atoms_Å": "Zn 0.000 0.000 0.000; C 0.828 0.681 -2.788; C 0.671 1.310 -1.417; H -0.117 0.287 -3.168; H 1.544 -0.143 -2.782; H 1.187 1.411 -3.523; H -0.056 2.125 -1.411; H 1.616 1.690 -1.021"}}, {"species": "Cl", "name": "chlorine atom", "formula": "Cl", "smiles": "[Cl]", "spin": "doublet", "⟨S²⟩_in_ωB97M-V": 0.752}], "run_times": ["search over shapes, conformers and spins, with the learned potential OrbMol-v2, 2 runs (8 to 9 atoms): 15 to 19 s each on 4 vCPUs (Intel Xeon).", "PBE0-D3(BJ) relaxations and vibrations, in the DFT code, 3 runs (1 to 9 atoms): 5 to 82 s each on 4 vCPUs (AMD EPYC, Intel Xeon).", "single points in four functionals, with PBE0's charges and bond orders, in the DFT code, 3 runs (1 to 9 atoms): 7 to 66 s each on 4 vCPUs (AMD EPYC, Intel Xeon).", "CCSD(T) in a triple-zeta basis, and MP2 in a quadruple-zeta one, in the DFT code, 2 runs (8 to 9 atoms): 56 to 65 s each on 8 vCPUs (AMD EPYC).", "CCSD(T) in a triple-zeta basis, and MP2 in a quadruple-zeta one, in the DFT code (1 atoms): 4 s on 4 vCPUs (AMD EPYC).", "PBE0-D3(BJ) single points of the two unrelaxed fragments, in the DFT code (8 atoms): 8 s on 4 vCPUs (AMD EPYC)."]}